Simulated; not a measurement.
{"material": "amorphous SiO₂/largely crystalline HfO₂ with an oxide layer of Tc, at 10.9×10¹⁴ cations/cm²", "family": "thinner and thicker dipole layers between amorphous silica and largely crystalline hafnia", "design": {"dopant": "Tc", "codopant": null, "share": 50, "cations": 12}, "added_cations_1e14_per_cm2": {"Tc": 10.88}, "method": "Learned potentials made this structure. NEP89 quenched the two films, and PET-MAD relaxed them, and then, with every mass set to 25 u, melted the middle of the stack at 5000 K, held it at 3200 K for 4.5 ps, cooled it to 1400 K in 9 ps and then to 100 K, and relaxed it. r²SCAN at 500 eV (PAW, Γ point, dipole correction) then relaxed it for up to 12 steps, towards 0.12 eV/Å. Atoms tagged 0 stayed where the potentials put them, and those tagged 2 moved as one body. The undoped stacks' and crystalline oxides' values were calculated beforehand in the DFT code, with the same PAW files. A threshold shift is the vacuum step of a blank, which is the same stack with a layer of HfO₂, less this stack's. In trials with Tc alone, at eight cations a cell, no chain of bonds joined the silica to the hafnia in 8 of 11 cells. The shift of such a cell is that of two separate faces with the oxide between them, and not of a bonded gate stack. The blank's layer has as many cations as this one. What HSE06 adds to the blank is taken from a blank with eight. No cell was tested for whether bonds still join the silica to the hafnia.", "check_against_measurements": "At this dose the method failed its check. With La, Al and Y, mean shifts from the blank were 0.37 V off, where predicting no shift gives 0.29, though the three came out in the measured order. From the stack with no layer, which wasn't the check's zero, they were 0.20 V off. The measured values were interpolated or scaled from other doses, and the other elements and quantities are unchecked at this one. No measured shift was compared for Tc.", "limits": "There is no silicon channel, gate metal or fixed charge, and the layer was put at the interface by hand. The potentials have no explicit long-range electrostatics. PET-MAD's energies favour large dipoles more than r²SCAN's do, so it probably exaggerates differences between layers. The slab's free faces can set its gap. The melt's height is fixed by an assumed volume for each oxide, which the added thickness mostly repeats.", "note": "This is one small glass. Its step scatters from glass to glass by 0.6 to 1.2 V, depending on the layer, so only the mean of many is a prediction. A state's shares are as the DFT code divides it among the atoms, and another division would give other shares.", "zero_of_the_shifts": "The blank only adds HfO₂ to HfO₂, which should shift nothing, yet its vacuum step lies 0.41 ± 0.05 V from that of the stack with no layer, for an unknown cause. So the zero of these shifts is unsure by about that much, and those from the blank were mostly more negative than the measured ones.", "r2SCAN": {"vacuum_step_hafnia_less_silica_eV": -1.462, "slab_gap_eV": 0.834, "highest_filled_state_shares": {"O": 0.95, "Si": 0.0, "Hf": 0.05, "Tc": 0.0}, "lowest_empty_state_shares": {"O": 0.48, "Si": 0.0, "Hf": 0.02, "Tc": 0.5}, "threshold_shift_V": 0.205, "largest_force_left_eV_per_angstrom": 0.174, "dopants": {"Tc": {"effective_coordination_number": 3.76, "oxygen_bond_angstrom": 1.707, "share_of_its_oxygens_on_Si": 0.0, "share_of_its_oxygens_on_Hf": 0.14}}, "Si_O_Si_bridges": 48, "oxygens_on_one_Si": 0, "O_O_bonds": 0}, "HSE06_on_that_structure": {"vacuum_step_hafnia_less_silica_eV": -1.494, "slab_gap_eV": 1.768}, "structure_from_the_learned_potentials": {"cell_angstrom": [10.5, 10.5, 35.0], "elements": "O Si Si O O Si Si O O Si O O Si O O O O O Si O O O O O O O O O Si O O Si O O O Si Si O O O Si O O O Si O O Si O O Si Si Si O Si O O O O Si O O Si Si Si O Si Si O O O O Hf Hf O Hf Hf O O O Hf Hf O O O O O O O O O O Hf O O O Hf Hf Hf O O O O O O Hf O Hf O O O O O O O O O Hf Hf Hf O O O Hf O O O Hf O O Hf Hf Hf O O Hf O O Hf O O Hf O Hf Tc O O O Tc Tc O O Tc O O O O O O O Tc O O O Tc O Tc O O O O O Tc O O O O O O O Tc Tc O O O Tc Tc O O O O O O O O O O O", "tags": "100010111110100100110000101010101110111100001000010111000110101000100110121112112212122212122221121221112221121211222221211111121211212222111122111111111111111111111111111111111111111111111111111111", "positions_angstrom": [[10.258, 0.078, 9.794], [2.773, 7.508, 5.915], [5.548, 6.995, 6.719], [3.584, 1.217, 7.66], [2.567, 1.432, 9.994], [3.217, 6.475, 8.426], [10.359, 5.038, 10.44], [2.862, 2.875, 12.114], [4.396, 10.092, 9.779], [4.586, 9.804, 11.394], [8.237, 2.538, 9.032], [2.497, 7.604, 7.515], [2.419, 1.38, 11.615], [8.548, 8.969, 5.757], [0.393, 4.509, 6.494], [10.315, 9.011, 11.963], [6.854, 7.806, 7.231], [10.115, 5.268, 8.857], [3.937, 1.054, 9.207], [4.433, 8.213, 11.74], [9.142, 8.653, 8.328], [6.147, 5.694, 5.958], [2.276, 0.732, 5.528], [8.913, 0.657, 7.294], [1.357, 4.49, 10.741], [10.33, 0.14, 5.15], [0.886, 1.0, 11.979], [8.212, 4.478, 7.201], [10.199, 0.031, 11.435], [4.796, 1.503, 5.378], [9.179, 4.046, 10.966], [2.027, 4.667, 6.448], [3.078, 6.821, 9.958], [8.728, 0.398, 11.96], [5.14, 2.08, 9.6], [0.05, 9.358, 8.748], [5.296, 3.688, 9.379], [3.443, 0.215, 12.134], [6.074, 10.294, 11.839], [1.907, 7.629, 12.072], [6.69, 4.342, 6.658], [7.545, 0.778, 5.034], [4.416, 7.71, 5.763], [2.776, 3.269, 6.038], [7.312, 0.629, 11.221], [5.593, 3.934, 7.801], [2.401, 5.958, 5.48], [9.656, 5.201, 7.309], [9.346, 6.672, 6.698], [7.199, 2.241, 11.438], [8.824, 0.057, 5.762], [2.886, 4.274, 11.278], [0.557, 7.809, 11.214], [0.838, 8.273, 9.67], [1.202, 10.078, 5.855], [2.55, 5.073, 7.936], [4.798, 6.534, 8.08], [10.187, 6.452, 11.203], [3.923, 4.24, 10.01], [6.364, 1.635, 5.791], [6.6, 4.318, 10.128], [6.475, 1.238, 7.373], [7.85, 3.317, 10.417], [3.366, 1.736, 6.145], [7.773, 1.135, 8.357], [0.888, 9.844, 7.446], [3.306, 7.058, 11.534], [8.456, 7.984, 7.023], [6.737, 3.186, 5.546], [3.46, 5.548, 12.146], [7.411, 0.207, 9.637], [1.851, 8.677, 5.262], [2.823, 0.461, 24.671], [4.578, 2.094, 29.54], [4.595, 6.894, 24.28], [8.076, 3.236, 25.915], [4.563, 8.236, 25.846], [2.827, 0.946, 29.964], [6.51, 1.978, 25.731], [0.014, 3.241, 13.814], [2.825, 10.012, 28.437], [6.33, 10.01, 28.435], [1.149, 1.611, 24.279], [4.577, 3.347, 27.958], [0.429, 1.148, 17.634], [6.33, 8.637, 29.905], [9.828, 8.636, 29.916], [8.088, 8.599, 27.954], [9.614, 0.242, 22.431], [2.825, 6.198, 29.966], [8.117, 2.892, 22.19], [4.578, 0.622, 28.149], [9.825, 4.756, 28.441], [8.077, 5.875, 28.146], [6.328, 0.945, 29.963], [9.825, 9.745, 26.243], [1.098, 8.238, 25.844], [4.577, 7.345, 29.537], [4.557, 3.091, 25.797], [1.069, 8.599, 27.954], [8.08, 3.349, 27.957], [9.621, 1.966, 25.66], [4.598, 4.415, 24.356], [2.85, 5.586, 22.44], [1.076, 0.626, 28.148], [2.824, 4.758, 28.444], [4.576, 5.872, 28.151], [1.076, 3.08, 25.781], [1.064, 6.888, 24.288], [6.329, 3.387, 29.911], [1.139, 9.599, 24.353], [8.079, 0.626, 28.145], [0.016, 1.918, 20.233], [7.82, 2.552, 14.721], [1.076, 3.348, 27.961], [2.823, 8.638, 29.905], [6.327, 6.197, 29.964], [8.079, 2.092, 29.539], [6.327, 4.759, 28.44], [2.83, 5.704, 24.516], [4.578, 8.597, 27.954], [0.754, 0.308, 14.845], [6.349, 7.21, 26.085], [9.862, 5.756, 24.571], [9.851, 4.487, 26.309], [2.822, 4.455, 26.255], [6.306, 4.5, 26.309], [8.079, 7.345, 29.536], [8.078, 4.44, 24.385], [9.823, 3.385, 29.915], [10.064, 0.338, 24.517], [6.292, 5.752, 24.568], [1.074, 7.346, 29.538], [2.83, 7.154, 26.067], [9.824, 6.193, 29.966], [9.828, 10.007, 28.439], [9.827, 0.942, 29.966], [1.075, 5.873, 28.15], [8.079, 8.335, 25.793], [9.736, 4.081, 16.308], [9.808, 7.211, 26.089], [6.085, 0.369, 24.575], [2.827, 3.387, 29.916], [1.076, 2.092, 29.543], [6.872, 0.884, 18.878], [7.065, 6.369, 17.669], [8.079, 6.972, 24.289], [8.081, 4.709, 20.212], [5.992, 2.737, 14.972], [10.082, 7.927, 17.143], [9.535, 5.403, 22.448], [1.183, 8.927, 17.049], [8.092, 4.567, 21.876], [1.784, 6.126, 17.513], [2.764, 8.987, 14.639], [5.731, 1.939, 19.519], [5.584, 4.356, 14.776], [10.362, 9.783, 19.553], [2.834, 2.824, 21.727], [2.81, 1.949, 26.112], [0.663, 0.736, 19.244], [5.111, 7.808, 16.373], [6.107, 10.141, 18.039], [7.963, 1.695, 17.884], [2.676, 4.806, 16.957], [4.875, 9.732, 20.739], [2.677, 4.404, 21.124], [2.822, 9.715, 26.314], [3.025, 0.566, 16.395], [8.819, 9.034, 17.026], [9.889, 7.041, 18.549], [2.477, 0.401, 19.609], [5.421, 6.706, 17.602], [6.62, 5.361, 22.442], [7.873, 0.171, 20.28], [5.154, 1.807, 13.858], [2.184, 3.39, 17.712], [4.9, 7.369, 19.057], [4.494, 1.624, 24.315], [2.445, 4.655, 15.301], [9.225, 3.792, 14.733], [1.939, 9.983, 15.706], [2.535, 8.349, 20.919], [2.864, 0.097, 22.455], [10.028, 6.93, 15.794], [3.219, 9.872, 20.943], [8.01, 10.123, 22.017], [3.862, 4.668, 19.936], [6.54, 0.468, 22.543], [8.067, 9.928, 24.253], [8.63, 5.206, 14.058], [7.874, 8.474, 21.905], [1.054, 4.408, 24.344], [6.341, 9.733, 26.27], [1.158, 4.565, 20.406], [5.55, 2.252, 16.523], [4.472, 5.146, 17.25], [4.524, 9.609, 24.37]]}, "structure_after_r2SCAN": {"cell_angstrom": [10.5, 10.5, 35.0], "elements": "O Si Si O O Si Si O O Si O O Si O O O O O Si O O O O O O O O O Si O O Si O O O Si Si O O O Si O O O Si O O Si O O Si Si Si O Si O O O O Si O O Si Si Si O Si Si O O O O Hf Hf O Hf Hf O O O Hf Hf O O O O O O O O O O Hf O O O Hf Hf Hf O O O O O O Hf O Hf O O O O O O O O O Hf Hf Hf O O O Hf O O O Hf O O Hf Hf Hf O O Hf O O Hf O O Hf O Hf Tc O O O Tc Tc O O Tc O O O O O O O Tc O O O Tc O Tc O O O O O Tc O O O O O O O Tc Tc O O O Tc Tc O O O O O O O O O O O", "tags": "100010111110100100110000101010101110111100001000010111000110101000100110121112112212122212122221121221112221121211222221211111121211212222111122111111111111111111111111111111111111111111111111111111", "positions_angstrom": [[10.265, 0.082, 9.79], [2.773, 7.508, 5.915], [5.548, 6.995, 6.719], [3.584, 1.217, 7.66], [2.57, 1.437, 10.0], [3.217, 6.475, 8.426], [10.365, 5.036, 10.435], [2.877, 2.878, 12.115], [4.387, 10.095, 9.776], [4.59, 9.808, 11.386], [8.242, 2.535, 9.031], [2.497, 7.604, 7.515], [2.424, 1.385, 11.621], [8.548, 8.969, 5.757], [0.393, 4.509, 6.494], [10.315, 9.012, 11.952], [6.854, 7.806, 7.231], [10.115, 5.268, 8.857], [3.935, 1.06, 9.206], [4.436, 8.219, 11.732], [9.142, 8.653, 8.328], [6.147, 5.694, 5.958], [2.276, 0.732, 5.528], [8.913, 0.657, 7.294], [1.359, 4.481, 10.74], [10.33, 0.14, 5.15], [0.889, 1.003, 11.975], [8.212, 4.478, 7.201], [10.206, 0.033, 11.428], [4.796, 1.503, 5.378], [9.188, 4.043, 10.972], [2.027, 4.667, 6.448], [3.073, 6.815, 9.96], [8.734, 0.394, 11.957], [5.141, 2.081, 9.604], [0.05, 9.358, 8.748], [5.3, 3.688, 9.379], [3.455, 0.221, 12.145], [6.075, 10.301, 11.833], [1.914, 7.649, 12.067], [6.69, 4.342, 6.658], [7.545, 0.778, 5.034], [4.416, 7.71, 5.763], [2.776, 3.269, 6.038], [7.318, 0.628, 11.218], [5.593, 3.934, 7.801], [2.401, 5.958, 5.48], [9.656, 5.201, 7.309], [9.346, 6.672, 6.698], [7.213, 2.24, 11.438], [8.824, 0.057, 5.762], [2.889, 4.276, 11.273], [0.563, 7.812, 11.208], [0.844, 8.274, 9.666], [1.202, 10.078, 5.855], [2.55, 5.073, 7.936], [4.798, 6.534, 8.08], [10.203, 6.449, 11.201], [3.932, 4.248, 10.013], [6.364, 1.635, 5.791], [6.608, 4.311, 10.126], [6.475, 1.238, 7.373], [7.86, 3.317, 10.413], [3.366, 1.736, 6.145], [7.773, 1.135, 8.357], [0.888, 9.844, 7.446], [3.308, 7.063, 11.534], [8.456, 7.984, 7.023], [6.737, 3.186, 5.546], [3.446, 5.553, 12.15], [7.417, 0.207, 9.636], [1.851, 8.677, 5.262], [3.06, 0.77, 24.862], [4.81, 2.373, 29.75], [4.822, 7.197, 24.507], [8.31, 3.553, 26.116], [4.789, 8.545, 26.051], [3.059, 1.225, 30.174], [6.754, 2.279, 25.926], [0.296, 3.134, 13.992], [3.057, 10.291, 28.646], [6.562, 10.289, 28.645], [1.377, 1.912, 24.487], [4.81, 3.626, 28.168], [1.141, 1.577, 17.264], [6.562, 8.916, 30.115], [10.06, 8.916, 30.126], [8.321, 8.878, 28.163], [9.861, 0.599, 22.593], [3.058, 6.478, 30.175], [8.358, 3.42, 22.013], [4.81, 0.902, 28.359], [10.057, 5.036, 28.651], [8.309, 6.154, 28.355], [6.561, 1.224, 30.173], [10.061, 10.046, 26.443], [1.333, 8.541, 26.051], [4.809, 7.624, 29.746], [4.795, 3.387, 26.0], [1.302, 8.878, 28.163], [8.312, 3.628, 28.166], [9.842, 2.27, 25.854], [4.824, 4.715, 24.564], [3.103, 5.959, 22.633], [1.309, 0.905, 28.357], [3.056, 5.037, 28.653], [4.808, 6.151, 28.36], [1.306, 3.381, 25.981], [1.295, 7.188, 24.51], [6.561, 3.666, 30.121], [1.369, 9.904, 24.548], [8.312, 0.905, 28.354], [0.366, 2.804, 19.607], [8.048, 2.847, 14.916], [1.309, 3.627, 28.17], [3.056, 8.917, 30.114], [6.56, 6.476, 30.173], [8.312, 2.372, 29.748], [6.56, 5.038, 28.65], [3.063, 6.01, 24.755], [4.811, 8.876, 28.163], [1.453, -0.023, 14.655], [6.583, 7.514, 26.299], [10.086, 6.066, 24.783], [10.076, 4.786, 26.504], [3.048, 4.743, 26.457], [6.545, 4.797, 26.507], [8.311, 7.624, 29.746], [8.308, 4.726, 24.552], [10.055, 3.664, 30.124], [10.297, 0.646, 24.748], [6.524, 6.061, 24.784], [1.306, 7.625, 29.747], [3.061, 7.448, 26.287], [10.056, 6.472, 30.175], [10.06, 10.286, 28.648], [10.06, 1.221, 30.176], [1.307, 6.152, 28.359], [8.308, 8.636, 26.005], [10.172, 4.153, 16.456], [10.032, 7.512, 26.294], [6.33, 0.678, 24.796], [3.06, 3.667, 30.126], [1.309, 2.371, 29.752], [7.208, 1.333, 18.968], [7.605, 6.465, 17.48], [8.301, 7.296, 24.505], [8.266, 5.53, 20.329], [6.2, 2.966, 15.013], [10.413, 8.319, 17.513], [9.725, 5.866, 22.651], [1.606, 9.08, 17.202], [8.302, 5.116, 21.946], [2.048, 5.95, 17.777], [3.16, 8.36, 14.87], [6.157, 2.472, 19.606], [5.728, 4.498, 14.532], [10.936, 10.646, 19.428], [2.94, 3.335, 21.571], [3.047, 2.24, 26.303], [1.24, 1.548, 18.94], [5.526, 8.01, 16.561], [6.345, 10.666, 18.139], [8.312, 2.076, 17.946], [3.187, 4.743, 17.574], [5.19, 10.271, 20.882], [2.722, 4.977, 21.222], [3.063, 10.007, 26.504], [3.747, 0.222, 16.156], [9.211, 9.495, 17.376], [10.334, 7.614, 19.026], [2.946, 1.045, 19.711], [6.0, 6.904, 17.733], [6.822, 5.769, 22.642], [8.178, 0.539, 20.393], [5.491, 1.811, 14.033], [2.791, 3.334, 18.471], [5.835, 7.62, 19.246], [4.741, 1.926, 24.515], [3.041, 4.274, 15.975], [9.609, 3.899, 14.896], [2.517, 9.683, 15.678], [2.826, 8.929, 20.815], [3.1, 0.524, 22.572], [10.176, 7.167, 16.322], [3.523, 10.429, 21.022], [8.265, 10.576, 22.148], [3.715, 5.426, 19.885], [6.864, 0.931, 22.726], [8.307, 10.279, 24.421], [9.245, 5.375, 14.19], [8.102, 8.926, 22.109], [1.287, 4.707, 24.538], [6.573, 10.041, 26.464], [1.126, 5.217, 20.766], [5.709, 2.715, 16.609], [4.951, 5.378, 17.572], [4.774, 9.916, 24.55]]}, "run_times": ["melt and quench of 2 cells with the learned potential PET-MAD, 64 runs (198 atoms): 2,517 to 8,341 s each on 4 vCPUs (AMD EPYC, Intel Xeon).", "r²SCAN relaxation, 91 runs (198 atoms): 390 to 1,770 s each on 16 vCPUs (AMD EPYC, Intel Xeon).", "HSE06 single point (198 atoms): 1,706 s on 16 vCPUs (AMD EPYC).", "r²SCAN relaxation, 2 runs (198 atoms): 1,779 to 1,845 s each on 16 vCPUs (AMD EPYC, Intel Xeon)."]}